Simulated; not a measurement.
{"formula": "Cd2(PO4)(OH)", "space_group": "P-1", "property": "electric field gradients and quadrupole couplings", "method": {"name": "r²SCAN", "program": "dft", "known_error": "In our tests on 74 crystals, 83 quadrupole couplings of various elements lay typically 10% from the measured ones, and within 25% four times in five, though small ones can be far off."}, "notes": ["The gradients are for atoms at rest. Vzz is the tensor's principal value of largest size. A coupling is the size of eQVzz/h, for the isotope's tabulated quadrupole moment Q (Stone, IAEA, INDC(NDS)-0833, 2021). A site's number counts its element's sites in the structure's order.", "Our tests had no ²H. Where water or a CH₃, NH₃ or NH₄ group turns, a measured coupling is an average, and can be far smaller.", "The remaining notes are on the crystal's structure and ground state.", "The gap in r²SCAN is typically 20 to 30% too narrow, by our tests."], "caution": "Some of these results are doubtful; see the notes after them.", "values": {"sites": {"Cd1": {"Vzz_1e21_V_per_m2": 3.19, "asymmetry": 0.84}, "Cd2": {"Vzz_1e21_V_per_m2": 9.78, "asymmetry": 0.03}, "H": {"Vzz_1e21_V_per_m2": 4.05, "asymmetry": 0.02, "isotope": "2H", "quadrupole_coupling_size_MHz": 0.28, "highest_NQR_line_MHz": 0.211}, "P": {"Vzz_1e21_V_per_m2": -1.21, "asymmetry": 0.26}, "O1": {"Vzz_1e21_V_per_m2": 9.22, "asymmetry": 0.8, "Vzz_axis": "towards a neighbouring P", "isotope": "17O", "quadrupole_coupling_size_MHz": 5.71, "highest_NQR_line_MHz": 1.56}, "O2": {"Vzz_1e21_V_per_m2": 8.79, "asymmetry": 0.52, "Vzz_axis": "towards a neighbouring P", "isotope": "17O", "quadrupole_coupling_size_MHz": 5.44, "highest_NQR_line_MHz": 1.56}, "O3": {"Vzz_1e21_V_per_m2": 8.64, "asymmetry": 0.41, "Vzz_axis": "towards a neighbouring P", "isotope": "17O", "quadrupole_coupling_size_MHz": 5.35, "highest_NQR_line_MHz": 1.55}, "O4": {"Vzz_1e21_V_per_m2": 9.33, "asymmetry": 0.2, "Vzz_axis": "towards a neighbouring H", "isotope": "17O", "quadrupole_coupling_size_MHz": 5.77, "highest_NQR_line_MHz": 1.72}, "O5": {"Vzz_1e21_V_per_m2": 8.78, "asymmetry": 0.56, "Vzz_axis": "towards a neighbouring P", "isotope": "17O", "quadrupole_coupling_size_MHz": 5.43, "highest_NQR_line_MHz": 1.55}}}, "structure": {"cell": {"a": 6.06, "b": 6.081, "c": 6.68, "alpha": 79.38, "beta": 78.16, "gamma": 85.87}, "sites": [["Cd", "2i", 0.0309, 0.253, 0.313], ["Cd", "2i", 0.3726, 0.7505, 0.0149], ["H", "2i", 0.4247, 0.4213, 0.3328], ["P", "2i", 0.1665, 0.2399, 0.7784], ["O", "2i", 0.0083, 0.7436, 0.0197], ["O", "2i", 0.0585, 0.1122, 0.6442], ["O", "2i", 0.23, 0.4737, 0.6576], ["O", "2i", 0.3659, 0.4038, 0.2122], ["O", "2i", 0.3798, 0.1081, 0.8362]], "relaxed_in": "r²SCAN", "starting_structure": "a guess, made by putting other elements into another crystal's structure, and relaxing or resizing it with learned potentials"}, "ground_state": {"method": "r²SCAN", "program": "dft", "energy_above_hull_meV_per_atom": 9, "magnetic_order": "none"}, "notes_on_the_results": {"notes": ["By Löwdin's projections, O1's p orbital along the axis of Vzz holds 1.59 electrons, and the two across it 1.82 each on average; O2's p orbital along the axis of Vzz holds 1.59 electrons, and the two across it 1.82 each on average; O4's p orbital along the axis of Vzz holds 1.56 electrons, and the two across it 1.85 each on average. These counts move charge from anions to cations, so they compare only between sites with like neighbours, and to about 0.03 electron. In our tests such counts followed large changes of a gradient, but not always those of about 10%.", "Where the asymmetry is near 1, Vzz's sign and axis say little."]}, "run_times": {"this_property": ["r²SCAN single point with electric field gradients (18 atoms, 168 k-points): 12 s on 16 vCPUs (Intel Xeon).", "r²SCAN single point (18 atoms, 168 k-points): 20 s on 16 vCPUs (Intel Xeon).", "Together these used 8.5 vCPU-minutes."]}}